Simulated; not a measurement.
{"formula": "Mo3S4", "space_group": "P-1", "property": "relaxed structure and formation energy", "method": {"name": "r²SCAN", "program": "dft", "known_error": "On compounds other than oxides and halides in our tests, it missed measured formation enthalpies by 0.06 eV per atom and volumes by 1.6% on average. Its competing phases and elements may have used any of our builds. Put on one zero, their energies agreed within 0.13 meV per atom in nine of ten, but about one magnetic run in fifty ended in another state."}, "notes": ["A learned potential took the relaxation's first steps, and DFT finished it. No distortion of lower symmetry was looked for, except any that an order of spins or orbitals brings, so the crystal may be unstable against one.", "The hull is built from a list of measured and predicted phases of these elements, in the same method. Most of those were relaxed by a learned potential and then loosely by DFT, which in a few left the potential's cell as it was.", "In our tests the cohesive energies of 22 transition metals missed by 0.4 eV per atom on average, and a compound carries its elements' errors in proportion.", "The states at the Fermi level are averaged over about 0.1 eV.", "A label such as Mo1 counts that element's sites, in the structure's order.", "The measured crystal that matches it was made under high pressure, and may be only metastable at normal pressure.", "The formation energy is relative to bcc Mo and orthorhombic S₈.", "A real form can lie above another if it is made at high pressure or temperature. DFT can also misrank two forms, as r²SCAN puts rutile above anatase, and hcp Co above bcc."], "caution": "Some of these results are doubtful; see the notes after them.", "structure": {"cell": {"a": 6.394, "b": 6.653, "c": 6.833, "alpha": 104.18, "beta": 117.53, "gamma": 103.95}, "sites": [["Mo", "2i", 0.0155, 0.0136, 0.3074], ["Mo", "2i", 0.2876, 0.5017, 0.0057], ["Mo", "2i", 0.4428, 0.9815, 0.6766], ["S", "2i", 0.0115, 0.705, 0.4301], ["S", "2i", 0.0579, 0.7689, 0.9769], ["S", "2i", 0.4475, 0.2143, 0.0324], ["S", "2i", 0.4622, 0.2788, 0.5464]], "relaxed_in": "r²SCAN", "before_relaxation": {"source": "a measured one from the Crystallography Open Database", "space_group": "P-1", "cell": {"a": 6.364, "b": 6.608, "c": 6.809, "alpha": 103.9, "beta": 117.75, "gamma": 103.96}, "sites": [["Mo", "2i", 0.0251, 0.0144, 0.3085], ["Mo", "2i", 0.2792, 0.5015, 0.0032], ["Mo", "2i", 0.4536, 0.9828, 0.6813], ["S", "2i", 0.0163, 0.7054, 0.4365], ["S", "2i", 0.0542, 0.7693, 0.9722], ["S", "2i", 0.4454, 0.2149, 0.032], ["S", "2i", 0.4693, 0.2873, 0.5518]]}}, "values": {"formation_energy_eV_per_atom": -0.763, "energy_above_hull_meV_per_atom": 74, "cohesive_energy_eV_per_atom": 4.86, "band_gap_eV": 0.0, "states_at_fermi_level_per_eV_per_atom": 0.27, "unenhanced_sommerfeld_coefficient_mJ_per_K2_per_mol_of_atoms": 0.63, "density_g_per_cm3": 6.07, "volume_Å3_per_atom": 16.26, "magnetic_order": "antiferromagnetic", "kind_of_order_is_decided_in_this_method": true, "net_moment_μB_per_formula_unit": 0.0, "dimensions_of_bonding": 3, "is_polar": false, "nearest_neighbours_Å": {"Mo–S": 2.36}, "neighbours": {"Mo1 and Mo3": "6 S at 2.36 to 2.66 Å and 4 Mo at 2.77 to 3.09 Å [MoS₆ octahedron, uneven bonds, angles 74 to 109°]", "Mo2": "6 S at 2.37 to 2.56 Å and 3 Mo (1 at 2.76, 1 at 3.08 and 1 at 3.09 Å) [MoS₆ octahedron, angles 80 to 109°]", "S1": "4 Mo (2 at 2.36, 1 at 2.40 and 1 at 2.42 Å)", "S2": "5 Mo at 2.55 to 2.66 Å", "S3": "5 Mo at 2.37 to 2.56 Å", "S4": "4 Mo at 2.36 to 2.49 Å"}, "lowest_mixture_of_other_formulas": [{"formula": "MoS2", "space_group": "P6_3/mmc", "share_of_atoms": 0.857, "formation_energy_eV_per_atom": -0.977, "structure_is_from": "the Materials Project"}, {"formula": "Mo", "share_of_atoms": 0.143}], "energy_above_that_mixture_meV_per_atom": 74}, "measured": ["Measured at an unlisted temperature: a = 6.364 Å, b = 6.608 Å, c = 6.809 Å, α = 103.90°, β = 117.75° and γ = 103.96° (Inorganic Chemistry, 2013; COD 4335444). That crystal was made under high pressure. The relaxed volume is 1.5% larger. In the measured cell, the relaxed fractional coordinates put every atom within 0.06 Å of its measured place. One Mo atom's nearest Mo in the measured crystal lies at 2.84 Å, and in the relaxed one those two lie 2.76 Å apart. Either the calculation or the measurement may be at fault, since published coordinates are often much less sure than the cell.", "Measured on Mo6S8 (Chevrel, R-3): Sommerfeld coefficient 2 mJ/(K²·mol of atoms) (heat capacity).", "Measured on Mo6S8 (Mo6PbS8 type, R-3): band gap 0 eV (a metal, no gap).", "Measured on Mo6S8 (R-3): density 5.2 g/cm³ (X-ray density from lattice parameters).", "Measured on Mo3S4 (R-3): volume 18.99 Å³/atom (diffraction)."], "notes_on_the_results": {"notes": ["Through their 6 S, Mo1 and Mo3 each share a face with 1 Mo, edges with 6 Mo, and corners with 6 Mo (Mo–S–Mo 119 to 134°). Through its 6 S, Mo2 shares faces with 2 Mo, edges with 2 Mo, and corners with 12 Mo (Mo–S–Mo 119 to 134°).", "Another structure of this formula, a measured one (COD 1539033) in space group R-3, lies 23 meV per atom below the crystal. That structure has a formation energy of −0.787 eV per atom and 19.3 Å³ per atom, and is listed with 14 atoms in its primitive cell. On its own mesh of k-points, that structure's gap is zero in r²SCAN.", "The relaxed crystal is itself among the listed phases, one from the Materials Project, and the Materials Project or the COD lists a sample in its space group.", "DFT often gives a metal weak moments that the real one lacks, so this one's may not be real.", "It has no gap, as the valence and conduction bands overlap, by at least 0.43 eV."]}, "run_times": {"relaxation_and_ground_state": ["The learned potential PET-MAD, first guess at the structure, which DFT may not use (14 atoms): 9 s on 4 vCPUs (Intel Xeon).", "r²SCAN single point, 17 runs: from 6 s (14 atoms, 6×6×6 k-mesh, light settings) to 70 s (56 atoms, 63 k-points, spin-polarised, light settings) on 16 vCPUs, summing to 8.1 min.", "r²SCAN relaxation, 2 runs (spin-polarised, 7 steps): 49 s (28 atoms, 96 k-points) and 68 s (14 atoms, 6×6×6 k-mesh) on 16 vCPUs (AMD EPYC).", "r²SCAN single point, 8 runs (spin-polarised, light settings): from 68 s to 4.0 min (both of those: 28 atoms, 108 k-points) on 16 vCPUs (AMD EPYC), summing to 20 min.", "r²SCAN single point with band energies, 2 runs (28 atoms, 224 k-points, spin-polarised): 59 s (bands at 22 k-points) and 86 s (bands at 274 k-points) on 16 vCPUs (AMD EPYC).", "Together these used 8.6 vCPU-hours."]}}